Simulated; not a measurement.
{"formula": "Ta2Mn3Ni", "space_group": "R-3m", "property": "altermagnetism and spin splitting", "method": {"name": "r²SCAN", "program": "dft", "known_error": "Its classing of a given order agreed with a second analysis for all 137 antiferromagnets in our tests, so it is as sure as the calculated order and structure."}, "notes": ["The values leave out spin–orbit coupling.", "The remaining notes are on the crystal's structure and ground state.", "r²SCAN can give a metal moments that are too large, or that the real one lacks, and can choose the wrong order."], "caution": "The crystal's structure or ground state is in some doubt; see the notes after the results.", "values": {"is_altermagnet": false, "largest_spin_moment_within_a_sphere_μB": 2.93}, "structure": {"cell": {"a": 4.931, "c": 11.923}, "sites": [["Ta", "6c", 0, 0, 0.3758], ["Mn", "9d", 0.5, 0, 0.5], ["Ni", "3a", 0, 0, 0]], "relaxed_in": "r²SCAN", "starting_structure": "a calculated one from the Alexandria database"}, "ground_state": {"method": "r²SCAN", "program": "dft", "energy_above_hull_meV_per_atom": 63, "magnetic_order": "antiferromagnetic"}, "notes_on_the_results": {"notes": ["In the calculated order, spins are opposed in 2/3 of the Mn–Mn pairs at 2.47 Å. The real crystal's pattern can be another.", "It isn't an altermagnet, since a translation takes one spin's atoms to the other's, which makes the two spins' bands the same at every k-point. None of the orders that were searched is one.", "The remaining notes are on the crystal's structure and ground state.", "A non-collinear magnetic order, of which none was calculated, is likely to be lower.", "In its magnetic order, a distortion strains the crystal by up to 1.7%, which is averaged out in the structure that is given."]}}